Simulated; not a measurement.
{"formula": "C10H8Cl4O6Pb", "space_group": "C2/c", "property": "band gap under pressure", "method": {"name": "r²SCAN+rVV10, from cells of slightly less and more volume with the shape and atoms relaxed, at 0 K", "program": "dft", "known_error": "In our tests of r²SCAN on nine mostly stiff crystals without moments, the gap's dE/d ln V was on average 1.0 eV from the measured one and its dE/dP 7 meV per GPa, though a soft crystal's error per GPa can be many times that."}, "notes": ["The slopes leave out spin–orbit coupling, which can change them.", "The remaining notes are on the crystal's structure and ground state.", "The gap in r²SCAN+rVV10 is typically 20 to 30% too narrow, by our tests."], "caution": "Some of these results are doubtful; see the notes after them.", "values": {"gap_slope_with_pressure_meV_per_GPa": null, "gap_slope_with_log_volume_eV": null, "least_direct_gap_slope_with_log_volume_eV": null, "hydrostatic_bulk_modulus_GPa": null}, "structure": {"cell": {"a": 12.976, "b": 15.784, "c": 7.795, "beta": 96.84}, "sites": [["Pb", "4e", 0, 0.048, 0.25], ["H", "8f", 0.1599, 0.123, 0.5217], ["H", "8f", 0.1851, 0.4113, 0.5262], ["H", "8f", 0.1924, 0.318, 0.6547], ["H", "8f", 0.2306, 0.4174, 0.7499], ["C", "8f", 0.1323, 0.1012, 0.8732], ["C", "8f", 0.1434, 0.247, 1.0047], ["C", "8f", 0.1932, 0.1788, 0.9368], ["C", "8f", 0.1999, 0.3179, 0.0673], ["C", "8f", 0.2298, 0.3786, 0.6337], ["O", "8f", 0.1007, 0.0534, 0.9851], ["O", "8f", 0.1166, 0.0873, 0.7144], ["O", "8f", 0.1659, 0.1355, 0.4002], ["Cl", "8f", 0.0116, 0.243, 1.0107], ["Cl", "8f", 0.1372, 0.4038, 0.1435]], "relaxed_in": "r²SCAN+rVV10", "starting_structure": "a measured one from the Crystallography Open Database"}, "ground_state": {"method": "r²SCAN+rVV10", "program": "dft", "energy_above_hull_meV_per_atom": 291, "band_gap_eV": 3.77, "band_gap_with_spin_orbit_eV": 3.7, "magnetic_order": "none"}, "notes_on_the_results": {"notes": ["Under pressure the cell's shape doesn't follow smoothly, so the numbers that follow may be far off, and don't count as results. With 2% less and more volume (steps of 0.02 in ln V), and the shape and atoms relaxed, the pressure changes by +0.16 and −0.02 GPa, which is a bulk modulus of 4.4 GPa. Each 1% of volume changes a by 1.23%, b by −0.97% and c by 0.76%, and the angles too. The r²SCAN+rVV10 gap changes by −31 meV when squeezed and by −29 meV when stretched. Those make no single slope. The squeezed side alone gives a dE/d ln V of 1.56 eV and the stretched side −1.46, and neither counts as a result. The least direct gap changes by −33 meV when squeezed and by −35 meV when stretched. Those make no single slope. The squeezed side alone gives a dE/d ln V of 1.66 eV and the stretched side −1.74, and neither counts as a result.", "Its elastic constants didn't settle whether the structure is mechanically stable, and these results are for it with its symmetry kept.", "The remaining notes are on the crystal's structure and ground state.", "Its volume ends 5% smaller than in the measured structure from which it began."]}, "run_times": {"this_property": ["r²SCAN+rVV10 relaxation in a fixed cell, 9 runs (58 atoms, 54 k-points): from 24 s (1 step) to 4.4 min (16 steps) on 16 vCPUs, summing to 23 min.", "r²SCAN+rVV10 single point with band energies, 3 runs (58 atoms, 12 k-points, bands at 37 k-points): 30 to 44 s each on 16 vCPUs (Intel Xeon), summing to 1.7 min.", "Together these used 6.5 vCPU-hours."]}}